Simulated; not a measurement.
{"formula": "NiPdAgIn", "space_group": "F-43m", "property": "Bader charges", "method": {"name": "r²SCAN, with Bader's analysis of the density", "program": "our DFT code", "known_error": "In our tests on over 100 crystals, our DFT code's and VASP's mean charges of an element differed by 0.01 e in the median, and by about 0.3 e at most, in perchlorates, where our DFT code's match a calculation with all the electrons."}, "notes": ["A Bader charge is not an oxidation state: in a salt it's usually smaller, and in an alloy it also counts how the atoms share the space.", "Our own script averages the atoms' charges, and gives any maximum of the density on a bond between two like atoms of a non-metal or metalloid to those atoms.", "Electrons between the atoms, as in an electride, count as an atom's unless the density has a maximum there."], "values": {"mean_charges_e": {"Ni": -0.07, "Pd": -0.45, "Ag": -0.08, "In": 0.59}, "mean_basin_volumes_Å3": {"Ni": 13.3, "Pd": 17.0, "Ag": 16.1, "In": 15.8}}, "structure": {"cell": {"a": 6.29}, "sites": [["Ni", "4a", 0, 0, 0], ["Pd", "4b", 0.5, 0.5, 0.5], ["Ag", "4c", 0.25, 0.25, 0.25], ["In", "4d", 0.75, 0.75, 0.75]], "relaxed_in": "r²SCAN", "starting_structure": "a calculated one from the Open Quantum Materials Database"}, "ground_state": {"method": "r²SCAN", "program": "our DFT code", "energy_above_hull_meV_per_atom": 128, "magnetic_order": "none"}, "run_times": {"this_property": ["Our DFT code, r²SCAN single point with Bader charges (4 atoms, 15×15×15 k-mesh): 33 s on 4 vCPUs (Intel Xeon)."]}}